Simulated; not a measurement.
{"formula": "CaCoGa4", "space_group": "Pmma", "property": "plasma frequency and Fermi velocity", "method": {"name": "r²SCAN", "program": "The DFT code and BoltzTraP2 26.3.1", "known_error": "In our tests on 28 metals, its plasma frequencies missed the measured ones by 13% in the median and were mostly too high, most of all in the magnets Fe and FeSn, at 1.7 and 2.6 times the measured."}, "notes": ["BoltzTraP2 interpolated the bands from 1176 irreducible k-points. The sums over the Fermi surface are at 300 K, without spin–orbit coupling. The plasma frequency is Drude's, unscreened. All electrons are taken to have one mean free path λ, which isn't calculated. Correlations that make electrons heavier are left out.", "The remaining notes are on the crystal's structure and ground state.", "r²SCAN puts the magnetic metals Cr, Fe and Co too low in energy beside many of their compounds, so one that has been made can seem unstable, most of all where that element is among its competing phases."], "structure": {"cell": {"a": 7.656, "b": 3.899, "c": 6.821}, "sites": [["Ca", "2e", 0.25, 0, 0.3873], ["Co", "2e", 0.25, 0, 0.8178], ["Ga", "2a", 0, 0, 0], ["Ga", "2f", 0.25, 0.5, 0.053], ["Ga", "4j", 0.0695, 0.5, 0.6953]], "relaxed_in": "r²SCAN", "starting_structure": "a calculated one, made by putting other elements into a structure from the Materials Project or the Crystallography Open Database and relaxing it with the learned potential PET-OMat"}, "values": {"plasma_frequency_eV": 3.63, "rms_fermi_velocity_1e5_m_per_s": 5.67, "resistivity_times_mean_free_path_1e-16_ohm_m2": 22.7, "lowest_plasma_frequency_eV": 3.09, "highest_plasma_frequency_eV": 4.3, "resistivity_times_mean_free_path_along_best_axis_1e-16_ohm_m2": 16.0, "resistivity_times_mean_free_path_along_worst_axis_1e-16_ohm_m2": 30.1}, "ground_state": {"method": "r²SCAN", "program": "dft", "energy_above_hull_meV_per_atom": 22, "magnetic_order": "none"}, "notes_on_the_results": {"notes": ["The plasma frequency is 4.30 eV along b, 3.38 along c and 3.09 along a, with a root mean square of 3.63. On their own k-mesh, these sums have 0.27 states per eV and atom at the Fermi level.", "The resistivity times λ is 16.0 × 10⁻¹⁶ Ω m² along b, 27.3 along c and 30.1 along a, with a harmonic mean of 22.7."]}, "run_times": {"this_property": ["r²SCAN single point with band energies, 7 runs (12 atoms, 224 k-points): from 14 s (bands at 75 k-points) to 47 s (bands at 1,176 k-points) on 16 vCPUs (AMD EPYC), summing to 2.6 min.", "BoltzTraP2, band interpolation and Boltzmann transport, 4 runs (12 atoms): from 5 s (6 bands, 75 irreducible k-points) to 12 s (6 bands, 1,176 irreducible k-points) on 4 vCPUs (AMD EPYC), summing to 29 s.", "Together these used 44 vCPU-minutes."]}}